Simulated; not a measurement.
{"formula": "LaCr2C2", "space_group": "I4/mmm", "property": "orbital make-up of the electronic states", "method": {"name": "r²SCAN, with Löwdin's projections of the states", "program": "our DFT code", "known_error": "In our tests on 61 crystals, our DFT code and VASP agreed within 0.05 eV on a centre and 1 point on a share nine times in ten, but another choice of orbitals often changes a share by 10 to 60% of itself, and typically moves a centre by 0.1 eV, or by 0.3 for an early metal's d and 0.7 for a metal's p."}, "notes": ["Our DFT code projects the states on free atoms' orbitals, made orthogonal by Löwdin's method, and our own script averages over energy, so counts and shares are approximate.", "A shell's centre is the mean energy of the middle 80% of its filled states, over all its element's atoms, and its marks are the means around their 10% and 90% points. Its count includes its share of the bonds, so a formally empty shell has one too.", "Energies are from the Fermi level, and states are counted down to −12 eV, or −17 for La 5d, Cr 3d and C 2p. A shell may have gaps between its marks, so its centre is a mean and needn't be a level. Weight in a distant band can pull a mark far out, and the centre too.", "Densities of states are of both spins, and are converged to about 5%, except beside narrow peaks and in dips. Those at the Fermi level are averaged over about 0.1 eV, so beside a steep edge they take in its tail.", "The rest of the states lies in shells that aren't named, such as most elements' outer s, or in no orbital, as between the atoms. Most metals' empty p shells aren't projected on, so their neighbours' counts and shares take in part of that weight.", "The d shell of La is wide enough to take in part of the neighbours' states, so its weight in the filled states and at the Fermi level can be too high.", "The f shell of La is empty in the free atom, so its count is mixed in from other states, and its weight in the filled states and at the Fermi level depends much on the projection.", "The remaining notes are on the crystal's structure and ground state.", "r²SCAN puts the magnetic metals Cr, Fe and Co too low in energy beside many of their compounds, so one that has been made can seem unstable, most of all where that element is among its competing phases.", "r²SCAN can give a metal moments that are too large, or that the real one lacks, and can choose the wrong order."], "values": {"filled_shells": {"La 5d": {"electrons_per_atom": 2.0, "centre_eV": null, "lower_mark_eV": null, "upper_mark_eV": -0.4}, "La 4f": {"electrons_per_atom": 0.2, "centre_eV": -1.96, "lower_mark_eV": -5.8, "upper_mark_eV": -0.3}, "Cr 3d": {"electrons_per_atom": 5.0, "centre_eV": -2.74, "lower_mark_eV": -6.5, "upper_mark_eV": -0.6}, "C 2p": {"electrons_per_atom": 3.3, "centre_eV": -3.65, "lower_mark_eV": -5.2, "upper_mark_eV": -1.8}}, "states_at_the_fermi_level_per_eV_per_atom": 0.41, "mean_states_per_eV_per_atom_in_ranges_from_the_fermi_level": {"−1.5 to 0 eV": 0.61, "−0.3 to 0 eV": 0.39, "0 to 0.3 eV": 0.54, "0 to 1.5 eV": 0.77}, "shares_at_the_fermi_level_percent": {"Cr 3d": 64, "La 5d": 17, "C 2p": 12, "La 4f": 4, "the rest": 4}, "states_at_the_fermi_level_per_eV_per_atom_of_its_element": {"La 5d": 0.34, "La 4f": 0.082, "Cr 3d": 0.66, "C 2p": 0.12}}, "structure": {"cell": {"a": 3.435, "c": 11.188}, "sites": [["La", "2a", 0, 0, 0], ["Cr", "4d", 0, 0.5, 0.25], ["C", "4e", 0, 0, 0.3475]], "relaxed_in": "r²SCAN", "starting_structure": "a calculated one from the Alexandria database"}, "ground_state": {"method": "r²SCAN", "program": "our DFT code", "energy_above_hull_meV_per_atom": 88, "magnetic_order": "antiferromagnetic"}, "notes_on_the_results": {"notes": ["Part of La 5d lies far down, among the s bands, which pull its lower mark down to −9.2 eV, and can pull its centre too, which comes out at −2.95 eV, so neither is given as a value.", "Within 1.5 eV of the Fermi level the density of states, per eV and atom and averaged over about 0.1 eV, is highest (1.13) at +1.10 eV. Within 1.5 eV of the Fermi level it is lowest (0.37) at −0.10 eV."]}, "run_times": {"this_property": ["Our DFT code, r²SCAN single point with density of states (5 atoms, 11×11×11 k-mesh, 20×20×20 k-mesh for the density of states, spin-polarised): 35 s on 16 vCPUs (AMD EPYC)."]}}